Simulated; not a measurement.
{"material": "amorphous SiO₂/largely crystalline HfO₂ with an oxide layer of 50% Ge and 50% Lu, at 10.9×10¹⁴ cations/cm²", "family": "thinner and thicker dipole layers between amorphous silica and largely crystalline hafnia", "design": {"dopant": "Ge", "codopant": "Lu", "share": 50, "cations": 12}, "added_cations_1e14_per_cm2": {"Ge": 5.44, "Lu": 5.44}, "method": "Learned potentials made this structure. NEP89 quenched the two films, and PET-MAD relaxed them, and then, with every mass set to 25 u, melted the middle of the stack at 5000 K, held it at 3200 K for 4.5 ps, cooled it to 1400 K in 9 ps and then to 100 K, and relaxed it. r²SCAN at 500 eV (PAW, Γ point, dipole correction) then relaxed it for up to 12 steps, towards 0.12 eV/Å. Atoms tagged 0 stayed where the potentials put them, and those tagged 2 moved as one body. The undoped stacks' and crystalline oxides' values were calculated beforehand in the DFT code, with the same PAW files. A threshold shift is the vacuum step of a blank, which is the same stack with a layer of HfO₂, less this stack's. The blank's layer has as many cations as this one. What HSE06 adds to the blank is taken from a blank with eight. No cell was tested for whether bonds still join the silica to the hafnia.", "check_against_measurements": "At this dose the method failed its check. With La, Al and Y, mean shifts from the blank were 0.37 V off, where predicting no shift gives 0.29, though the three came out in the measured order. From the stack with no layer, which wasn't the check's zero, they were 0.20 V off. The measured values were interpolated or scaled from other doses, and the other elements and quantities are unchecked at this one. No measured shift was compared for Ge. No measured shift was compared for Lu.", "limits": "There is no silicon channel, gate metal or fixed charge, and the layer was put at the interface by hand. The potentials have no explicit long-range electrostatics. PET-MAD's energies favour large dipoles more than r²SCAN's do, so it probably exaggerates differences between layers. The slab's free faces can set its gap. The melt's height is fixed by an assumed volume for each oxide, which the added thickness mostly repeats.", "note": "This is one small glass. Its step scatters from glass to glass by 0.6 to 1.2 V, depending on the layer, so only the mean of many is a prediction. A state's shares are as the DFT code divides it among the atoms, and another division would give other shares.", "zero_of_the_shifts": "The blank only adds HfO₂ to HfO₂, which should shift nothing, yet its vacuum step lies 0.41 ± 0.05 V from that of the stack with no layer, for an unknown cause. So the zero of these shifts is unsure by about that much, and those from the blank were mostly more negative than the measured ones. This layer's mean shift is negative from the blank and positive from the stack with no layer, so the calculation doesn't show which way it moves a threshold.", "threshold_shift_of_all_cells_V": {"mean": -0.181, "standard_error": 0.082, "cells": 127, "mean_from_the_stack_with_no_layer": 0.219}, "r2SCAN": {"vacuum_step_hafnia_less_silica_eV": -1.13, "slab_gap_eV": 3.783, "highest_filled_state_shares": {"O": 0.92, "Si": 0.0, "Hf": 0.03, "Lu": 0.04, "Ge": 0.01}, "lowest_empty_state_shares": {"O": 0.49, "Si": 0.0, "Hf": 0.36, "Lu": 0.01, "Ge": 0.14}, "threshold_shift_V": -0.278, "largest_force_left_eV_per_angstrom": 0.24, "dopants": {"Ge": {"effective_coordination_number": 4.28, "oxygen_bond_angstrom": 1.788, "share_of_its_oxygens_on_Si": 0.23, "share_of_its_oxygens_on_Hf": 0.58}, "Lu": {"effective_coordination_number": 5.01, "oxygen_bond_angstrom": 2.203, "share_of_its_oxygens_on_Si": 0.46, "share_of_its_oxygens_on_Hf": 0.43}}, "Si_O_Si_bridges": 40, "oxygens_on_one_Si": 15, "O_O_bonds": 0}, "structure_from_the_learned_potentials": {"cell_angstrom": [10.5, 10.5, 30.0], "elements": "O O Si O O O O O O O Si O O O Si Si O O Si Si O O Si Si O O Si O Si Si O Si Si Si Si Si O Si Si O Si O Si O O O O O Si O O O O O O Si O O O O O O O Si O O Si O O O O O Hf O O Hf O O O O O Hf Hf Hf O Hf O O O O Hf O O O Hf O O Hf Hf O O O O O O O Hf O O O Hf Hf Hf O O O O O O O O Hf O O O Hf Hf Hf O Hf O Hf O O Hf O O O O Hf Hf Hf O O Lu O O Ge O O O O O O Ge Ge Lu O O Lu O O O O O Ge O Lu O O O O Ge Lu Ge Lu O", "tags": "010111010010110100001001011111000111000000000101000011110111110111111000211212212211112222212211112211211212211121122121221121121222211211221221111111111111111111111111111111111", "positions_angstrom": [[8.918, 8.432, 8.182], [0.749, 8.603, 12.245], [9.775, 1.052, 6.949], [6.807, 9.388, 9.586], [7.932, 7.216, 10.407], [4.276, 8.932, 12.351], [4.837, 8.443, 7.78], [3.566, 0.935, 13.149], [6.283, 1.078, 8.396], [0.777, 1.049, 6.361], [6.258, 7.798, 16.166], [5.702, 6.305, 5.352], [9.504, 0.065, 12.843], [4.66, 6.517, 9.726], [7.134, 6.383, 6.224], [10.367, 9.805, 11.707], [3.78, 4.45, 5.097], [2.109, 9.531, 5.236], [1.842, 8.138, 6.078], [5.511, 2.351, 7.751], [4.856, 8.06, 15.396], [2.535, 3.349, 7.051], [4.111, 5.93, 5.748], [8.813, 3.768, 10.321], [6.579, 3.515, 7.528], [5.998, 6.841, 17.413], [0.33, 1.517, 9.813], [4.783, 4.299, 11.105], [8.175, 7.798, 14.181], [8.244, 8.622, 9.652], [4.159, 5.885, 7.372], [8.142, 3.76, 7.25], [2.794, 3.078, 8.62], [0.111, 3.813, 14.617], [3.7, 5.374, 10.501], [8.225, 6.278, 11.68], [8.94, 2.442, 6.649], [2.239, 0.499, 5.935], [9.228, 8.556, 6.592], [8.087, 7.658, 5.822], [5.133, 6.892, 8.215], [8.111, 5.044, 6.225], [3.501, 2.99, 5.786], [4.367, 2.756, 8.819], [4.866, 2.257, 6.276], [9.953, 2.663, 10.55], [2.849, 6.98, 5.429], [7.316, 3.355, 10.817], [3.508, 9.333, 8.11], [3.264, 0.193, 7.216], [6.653, 6.576, 7.767], [2.259, 8.384, 7.647], [6.904, 8.432, 13.411], [9.262, 9.399, 10.589], [2.984, 6.125, 11.74], [4.402, 10.487, 12.239], [0.204, 7.961, 6.135], [2.715, 4.494, 9.518], [9.863, 2.65, 13.74], [3.121, 5.589, 19.489], [6.76, 5.628, 12.149], [0.77, 0.411, 10.89], [8.663, 4.085, 8.761], [5.695, 0.051, 9.612], [4.106, 10.024, 9.465], [9.206, 5.091, 11.173], [6.221, 4.084, 11.752], [1.73, 2.064, 9.219], [0.268, 0.527, 15.4], [9.102, 10.183, 6.34], [2.8, 1.732, 5.004], [9.939, 0.973, 8.569], [10.428, 8.086, 24.569], [4.825, 8.0, 20.402], [5.417, 2.635, 21.289], [6.927, 2.838, 24.572], [9.66, 3.92, 15.977], [1.68, 4.131, 24.944], [3.428, 1.363, 23.182], [6.495, 3.382, 15.912], [10.426, 9.338, 22.986], [3.428, 2.837, 24.57], [4.633, 2.601, 17.277], [10.476, 9.357, 20.622], [10.096, 8.16, 18.883], [8.651, 6.774, 19.656], [8.678, 1.692, 24.996], [3.428, 6.614, 23.184], [6.929, 6.613, 23.184], [8.676, 9.381, 24.944], [8.678, 5.501, 23.471], [8.764, 0.127, 20.903], [10.429, 6.615, 23.18], [1.677, 1.69, 24.994], [8.528, 1.654, 19.292], [8.588, 0.575, 17.513], [1.791, 8.132, 20.288], [2.0, 1.359, 19.102], [3.428, 8.087, 24.571], [5.177, 1.691, 24.995], [1.658, 2.826, 20.401], [3.435, 7.352, 17.719], [10.427, 1.364, 23.183], [1.59, 3.315, 15.084], [3.641, 0.193, 19.531], [5.178, 6.941, 24.996], [4.889, 6.498, 19.127], [6.927, 9.336, 22.987], [10.427, 4.088, 22.989], [7.268, 6.814, 15.262], [7.095, 9.348, 20.776], [6.933, 4.034, 20.808], [6.929, 8.086, 24.571], [1.649, 10.493, 21.332], [1.293, 5.249, 17.289], [5.174, 4.132, 24.944], [8.674, 4.133, 24.946], [5.688, 0.972, 16.931], [6.928, 1.364, 23.184], [8.891, 5.72, 17.747], [8.68, 6.94, 24.996], [5.178, 0.25, 23.471], [8.862, 8.133, 21.19], [0.298, 0.298, 19.029], [3.427, 4.087, 22.986], [3.368, 4.118, 20.859], [10.466, 4.092, 20.811], [1.676, 0.251, 23.468], [5.108, 5.218, 21.236], [5.177, 5.501, 23.472], [5.177, 9.381, 24.944], [8.676, 0.252, 23.471], [6.927, 4.086, 22.988], [1.677, 5.074, 21.492], [3.347, 9.23, 20.939], [1.676, 9.382, 24.942], [4.713, 5.27, 14.394], [8.631, 5.338, 21.267], [3.428, 9.336, 22.987], [10.428, 2.837, 24.572], [1.494, 6.93, 18.625], [1.677, 5.501, 23.472], [1.676, 6.941, 24.996], [5.176, 10.408, 21.42], [10.094, 9.406, 16.816], [7.072, 9.13, 16.528], [8.926, 6.927, 12.983], [7.21, 0.378, 16.425], [1.27, 8.118, 16.951], [4.045, 2.848, 15.282], [7.247, 8.189, 19.266], [2.589, 6.976, 14.845], [5.465, 0.606, 11.16], [8.72, 2.837, 20.945], [2.979, 8.203, 16.139], [9.491, 1.017, 14.283], [5.126, 7.276, 13.356], [4.598, 4.602, 17.389], [0.082, 5.694, 19.588], [2.427, 1.227, 15.057], [7.833, 0.894, 14.875], [10.058, 3.196, 18.723], [0.394, 5.19, 13.86], [6.128, 3.154, 13.072], [4.082, 2.592, 19.299], [10.196, 4.536, 17.539], [6.65, 0.601, 19.581], [2.921, 4.931, 15.788], [7.105, 3.085, 18.849], [9.287, 8.534, 15.065], [2.652, 1.898, 17.286], [6.788, 5.574, 19.422], [5.451, 3.695, 14.564], [6.983, 4.902, 17.278], [5.106, 1.285, 20.193], [1.392, 6.804, 13.019], [2.938, 9.888, 15.863]]}, "structure_after_r2SCAN": {"cell_angstrom": [10.5, 10.5, 30.0], "elements": "O O Si O O O O O O O Si O O O Si Si O O Si Si O O Si Si O O Si O Si Si O Si Si Si Si Si O Si Si O Si O Si O O O O O Si O O O O O O Si O O O O O O O Si O O Si O O O O O Hf O O Hf O O O O O Hf Hf Hf O Hf O O O O Hf O O O Hf O O Hf Hf O O O O O O O Hf O O O Hf Hf Hf O O O O O O O O Hf O O O Hf Hf Hf O Hf O Hf O O Hf O O O O Hf Hf Hf O O Lu O O Ge O O O O O O Ge Ge Lu O O Lu O O O O O Ge O Lu O O O O Ge Lu Ge Lu O", "tags": "010111010010110100001001011111000111000000000101000011110111110111111000211212212211112222212211112211211212211121122121221121121222211211221221111111111111111111111111111111111", "positions_angstrom": [[8.918, 8.432, 8.182], [0.786, 8.661, 12.211], [9.775, 1.052, 6.949], [6.813, 9.339, 9.584], [8.088, 7.184, 10.38], [4.48, 8.973, 12.333], [4.837, 8.443, 7.78], [3.444, 0.953, 12.863], [6.283, 1.078, 8.396], [0.777, 1.049, 6.361], [6.733, 7.731, 16.142], [5.702, 6.305, 5.352], [9.657, 0.282, 12.744], [4.665, 6.514, 9.721], [7.134, 6.383, 6.224], [10.416, 9.857, 11.659], [3.78, 4.45, 5.097], [2.109, 9.531, 5.236], [1.842, 8.138, 6.078], [5.511, 2.351, 7.751], [5.359, 8.045, 15.358], [2.535, 3.349, 7.051], [4.111, 5.93, 5.748], [8.848, 3.683, 10.288], [6.579, 3.515, 7.528], [6.449, 6.696, 17.331], [0.368, 1.484, 9.783], [4.832, 4.323, 11.113], [8.548, 7.66, 14.074], [8.279, 8.624, 9.662], [4.159, 5.885, 7.372], [8.142, 3.76, 7.25], [2.794, 3.078, 8.62], [0.32, 3.875, 14.785], [3.719, 5.367, 10.504], [8.389, 6.203, 11.611], [8.94, 2.442, 6.649], [2.239, 0.499, 5.935], [9.228, 8.556, 6.592], [8.087, 7.658, 5.822], [5.133, 6.892, 8.215], [8.111, 5.044, 6.225], [3.501, 2.99, 5.786], [4.367, 2.756, 8.819], [4.866, 2.257, 6.276], [9.976, 2.58, 10.557], [2.849, 6.98, 5.429], [7.331, 3.307, 10.711], [3.508, 9.333, 8.11], [3.264, 0.193, 7.216], [6.653, 6.576, 7.767], [2.259, 8.384, 7.647], [7.262, 8.27, 13.32], [9.242, 9.456, 10.612], [2.971, 6.136, 11.706], [4.415, 10.517, 12.108], [0.204, 7.961, 6.135], [2.731, 4.485, 9.526], [9.941, 2.814, 13.909], [3.886, 5.97, 19.355], [6.907, 5.6, 12.064], [0.874, 0.334, 10.765], [8.663, 4.085, 8.761], [5.73, 0.032, 9.586], [4.12, 10.018, 9.467], [9.312, 4.985, 11.108], [6.302, 4.075, 11.686], [1.739, 2.055, 9.178], [0.515, 0.486, 15.254], [9.102, 10.183, 6.34], [2.8, 1.732, 5.004], [9.939, 0.973, 8.569], [11.044, 8.456, 24.421], [5.534, 8.398, 20.615], [6.023, 2.992, 21.054], [7.544, 3.208, 24.423], [9.907, 4.189, 16.152], [2.297, 4.501, 24.795], [4.044, 1.733, 23.033], [6.718, 3.524, 15.836], [11.042, 9.707, 22.837], [4.044, 3.206, 24.421], [4.819, 2.657, 17.019], [10.999, 9.646, 20.543], [10.61, 8.472, 18.816], [9.22, 7.033, 19.573], [9.294, 2.062, 24.847], [4.044, 6.984, 23.035], [7.545, 6.983, 23.035], [9.292, 9.751, 24.795], [9.294, 5.87, 23.322], [9.297, 0.415, 20.928], [11.045, 6.985, 23.031], [2.293, 2.06, 24.845], [9.238, 1.808, 19.23], [9.057, 0.555, 17.503], [2.332, 8.462, 20.205], [2.498, 1.596, 19.15], [4.044, 8.457, 24.422], [5.793, 2.06, 24.847], [2.322, 3.161, 20.37], [4.07, 7.915, 17.783], [11.043, 1.734, 23.034], [1.719, 3.212, 15.24], [4.222, 0.448, 19.378], [5.794, 7.31, 24.847], [5.743, 6.916, 19.27], [7.543, 9.706, 22.838], [11.043, 4.458, 22.841], [7.729, 6.74, 15.244], [7.557, 9.608, 20.697], [7.641, 4.22, 20.688], [7.545, 8.456, 24.422], [2.262, 10.866, 21.163], [1.809, 5.585, 17.153], [5.79, 4.501, 24.796], [9.29, 4.503, 24.797], [6.107, 1.07, 17.042], [7.544, 1.734, 23.035], [9.445, 6.125, 17.655], [9.296, 7.31, 24.847], [5.794, 0.62, 23.322], [9.345, 8.446, 21.053], [0.677, 0.713, 19.126], [4.044, 4.457, 22.837], [4.014, 4.478, 20.693], [11.129, 4.382, 20.707], [2.292, 0.621, 23.32], [5.763, 5.61, 21.11], [5.794, 5.871, 23.323], [5.793, 9.751, 24.795], [9.292, 0.622, 23.322], [7.543, 4.456, 22.839], [2.318, 5.462, 21.324], [3.922, 9.552, 20.805], [2.292, 9.751, 24.793], [4.912, 5.258, 14.118], [9.288, 5.643, 21.147], [4.044, 9.705, 22.838], [11.044, 3.207, 24.423], [2.214, 7.214, 18.533], [2.293, 5.871, 23.323], [2.292, 7.31, 24.847], [5.731, 10.831, 21.295], [10.412, 9.327, 16.622], [7.549, 9.08, 16.533], [9.236, 6.724, 12.896], [7.579, 0.378, 16.538], [1.813, 8.354, 16.875], [4.317, 2.691, 14.97], [7.575, 8.248, 19.238], [3.035, 7.18, 14.736], [5.52, 0.65, 11.096], [9.384, 3.092, 20.874], [3.532, 8.381, 16.056], [9.686, 1.097, 14.26], [5.35, 7.301, 13.308], [4.468, 4.556, 16.906], [0.684, 5.942, 19.41], [2.639, 1.22, 14.894], [8.086, 0.85, 14.926], [10.745, 3.471, 18.685], [0.866, 5.242, 14.113], [6.352, 3.135, 12.992], [4.623, 2.855, 19.117], [10.759, 4.909, 17.607], [7.269, 0.842, 19.499], [3.067, 4.979, 15.427], [7.896, 3.289, 18.725], [9.74, 8.386, 14.854], [2.962, 1.817, 17.24], [7.456, 5.707, 19.311], [5.678, 3.725, 14.465], [7.725, 4.884, 17.154], [5.699, 1.6, 19.966], [1.561, 6.96, 13.087], [3.527, 9.999, 15.524]]}, "run_times": ["melt and quench of 2 cells with the learned potential PET-MAD, 64 runs (177 atoms): 4,263 to 6,006 s each on 4 vCPUs (AMD EPYC).", "r²SCAN relaxation, 127 runs (177 atoms): 154 to 1,325 s each on 16 vCPUs (AMD EPYC, Intel Xeon).", "HSE06 single point, 4 runs (177 atoms): 616 to 988 s each on 16 vCPUs (AMD EPYC, Intel Xeon).", "r²SCAN relaxation (177 atoms): 655 s on 16 vCPUs (Intel Xeon)."]}